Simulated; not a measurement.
{"conductor": "RhAl (CsCl type)", "boundary": "Σ5 (310)[001] symmetric tilt boundary", "disorientation_deg": 36.9, "series": ["The resistance of grain boundaries in RhAl (CsCl type): symmetric tilt about [001]", "The resistance of grain boundaries in RhAl (CsCl type): the misorientation of the (310) twin, on other planes through [001]", "The resistance of the Σ5 (310)[001] symmetric tilt boundary in cubic conductors"], "method": "Landauer transmission at zero bias between two semi-infinite perfect crystals, from plane-wave PAW DFT in our DFT code, in r²SCAN, PBEsol and LAK (the meta-GGA of Lebeda, Aschebrock and Kümmel), all on one structure. The junction's potential comes from a slab of 102 atoms, with about 15 Å or more of each crystal, k-points that span 38 Å or more, a Gaussian smearing of 0.1 eV and no search for lower electronic states. The program then solved that slab again with Fermi–Dirac occupations at 300 K, on k-points that it chose for an error of 1% in the resistance (126 inequivalent ones in r²SCAN, where the table of runs counts the first run's). Each crystal's potential comes from a bulk run of its own. The plane waves fade out smoothly around 450 eV in r²SCAN, 360 eV in PBEsol and 570 eV in LAK. The conductance per area, G, is averaged over the electrons' energies at 300 K, with the atoms at rest, and is summed over 793 inequivalent k-points in r²SCAN, which the program refined. With G₁ and G₂ the perfect crystals' ballistic conductances, the specific resistance is 1/G − (1/G₁ + 1/G₂)/2, a formula that takes the arriving electrons' directions to be randomised. 1 fΩ m² is 10⁻¹⁵ Ω m².", "structure_found_by": "The clean boundary is flat, ordered and at 0 K. 1,000 trials on interatomic potentials, ranked by the learned potential PET-MAD, proposed its forms, at the crystal's own composition. r²SCAN relaxed the best in a periodic bicrystal, whose boundaries are about 13 Å apart, and this is the lowest that ended soundly, or the simplest that ties with it. It was then set between two perfect crystals at r²SCAN's lattice, which were held at the offset of that bicrystal's grains, and r²SCAN relaxed the 18 Å between them again, in a slab with about 7 Å or more of each.", "tests": "On 15 ordered grain boundaries in 11 conductors, 25 Å of each crystal in the slab changed the resistance by at most 0.5%. Relaxing a region about 10 Å thicker around each of those boundaries changed its resistance by at most 2%. As a second code, SIESTA with TBtrans repeated 200 of our smaller ordered boundaries in PBEsol, on the same structures and by the same formula. Of those, 95 had a guest, and 183 were drawn at random. It gave no result on 2 more. Our DFT code's whole resistance differed from SIESTA's by a median 1.3%, and by at most 20%.", "lab_check": "We found no usable measurement of the resistance of a boundary or fault in such a compound. On elemental metals' clean boundaries this method missed its lab check, as in earlier studies, since real polycrystals resisted up to several times as much.", "results": {"r²SCAN": {"specific_resistance_fOhm_m2": 2.05, "conductance_per_fOhm_m2": 0.2349, "perfect_crystal's_ballistic_conductance_per_fOhm_m2": 0.452, "percent_of_channels_reflected": 48.1, "program's_estimate_of_the_k_sum's_error_in_the_conductance_percent": 0.5}, "PBEsol": {"specific_resistance_fOhm_m2": 1.97, "conductance_per_fOhm_m2": 0.2419, "perfect_crystal's_ballistic_conductance_per_fOhm_m2": 0.463, "percent_of_channels_reflected": 47.7, "program's_estimate_of_the_k_sum's_error_in_the_conductance_percent": 0.6}, "LAK": {"specific_resistance_fOhm_m2": 2.26, "conductance_per_fOhm_m2": 0.2196, "perfect_crystal's_ballistic_conductance_per_fOhm_m2": 0.437, "percent_of_channels_reflected": 49.7, "program's_estimate_of_the_k_sum's_error_in_the_conductance_percent": 0.6}}, "range_across_methods_as_percent_of_their_mean": 13.9, "resistivity_that_one_such_boundary_across_a_line_every_10_nm_would_add_uOhm_cm": {"r²SCAN": 20.5, "PBEsol": 19.7, "LAK": 22.6}, "copper_calculated_likewise": {"boundary": "Σ5 (210)[001] symmetric tilt boundary", "specific_resistance_fOhm_m2": {"r²SCAN": 0.142, "PBEsol": 0.14, "LAK": 0.146}, "this_boundary's_over_that": {"r²SCAN": 14, "PBEsol": 14, "LAK": 15}}, "the_boundary": {"about": "In r²SCAN, for the clean boundary in the periodic bicrystal. A bond joins unlike atoms within 3.22 Å. An atom is disturbed if its neighbours lie, as a root mean square, over a tenth of the shortest bond from their places in either grain.", "lattice_constants_A": [2.979, 2.979, 2.979], "energy_J_m2": 1.503, "excess_volume_A3_per_A2": 0.47, "repeat's_area_A2": 28.1, "the_boundary's_plane_is": "a mirror", "disturbed_atoms_per_nm2": 35.6, "net_bonds_missing_per_nm2": 14.3, "shortest_distances_A": {"bicrystal": {"Al–Al": 2.6, "Al–Rh": 2.47, "Rh–Rh": 2.59}, "bulk": {"Al–Al": 2.98, "Al–Rh": 2.58, "Rh–Rh": 2.98}}}, "its_electrons": {"method": "r²SCAN", "percent_reflected_at_0.15_eV_below_the_Fermi_level_at_it_and_0.15_eV_above": [54, 47, 52]}, "structure": {"repeat_in_the_plane_A": [[2.9785, 0.0, 0.0], [0.0, 9.419, 0.0]], "lower_crystal": {"fills_the_heights_below_A": 3.531, "vectors_A": [[2.9785, 0.0, 0.0], [0.0, 9.419, 0.0], [0.0, -2.8257, 0.9419]], "atoms_A": [["Rh", 0.0, 2.355, 4.002], ["Al", 1.489, 1.413, 5.886]]}, "atoms_between_A": [["Al", 1.489, 7.07, 4.001], ["Rh", 0.0, 2.36, 4.008], ["Al", 1.489, 4.245, 4.951], ["Rh", 0.0, 8.955, 4.941], ["Al", 1.489, 1.426, 5.893], ["Rh", 0.0, 6.131, 5.871], ["Al", 1.489, 8.013, 6.845], ["Rh", 0.0, 3.314, 6.839], ["Rh", 0.0, 0.49, 7.753], ["Al", 1.489, 5.223, 7.773], ["Rh", 0.0, 7.077, 8.693], ["Al", 1.489, 2.372, 8.744], ["Al", 1.489, 8.979, 9.661], ["Rh", 0.0, 4.322, 9.653], ["Rh", 0.0, 1.466, 10.63], ["Al", 1.489, 6.187, 10.78], ["Al", 1.489, 3.356, 11.412], ["Rh", 0.0, 8.103, 11.42], ["Al", 1.489, 0.507, 12.714], ["Rh", 0.0, 5.07, 12.714], ["Rh", 0.0, 8.103, 14.007], ["Al", 1.489, 3.356, 14.015], ["Al", 1.489, 6.187, 14.647], ["Rh", 0.0, 1.466, 14.797], ["Rh", 0.0, 4.322, 15.774], ["Al", 1.489, 8.979, 15.766], ["Al", 1.489, 2.372, 16.683], ["Rh", 0.0, 7.077, 16.734], ["Al", 1.489, 5.223, 17.654], ["Rh", 0.0, 0.49, 17.674], ["Rh", 0.0, 3.314, 18.588], ["Al", 1.489, 8.013, 18.582], ["Al", 1.489, 1.426, 19.534], ["Rh", 0.0, 6.131, 19.556], ["Al", 1.489, 4.245, 20.476], ["Rh", 0.0, 8.955, 20.486], ["Al", 1.489, 7.07, 21.426], ["Rh", 0.0, 2.36, 21.419]], "upper_crystal": {"fills_the_heights_above_A": 21.896, "vectors_A": [[-2.9785, 0.0, 0.0], [0.0, -9.419, 0.0], [0.0, 2.8257, 0.9419]], "atoms_A": [["Rh", 2.979, 7.064, 16.716], ["Al", 1.489, 8.006, 18.599]]}}, "run_times": ["r²SCAN relaxation between two leads, in our DFT code (66 atoms): 18 s on one H200.", "r²SCAN transmission in our DFT code (102 atoms): 116 s on one H200.", "PBEsol transmission in our DFT code (102 atoms): 99 s on one H200.", "LAK transmission in our DFT code (102 atoms): 165 s on one H200."]}